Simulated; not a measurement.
{"formula": "Sc2Hf3N4", "space_group": "P-3m1", "property": "relaxed structure and formation energy", "method": {"name": "r²SCAN", "program": "dft", "known_error": "On compounds other than oxides and halides in our tests, it missed measured formation enthalpies by 0.06 eV per atom and volumes by 1.6% on average. Its competing phases and elements may have used any of our builds. Put on one zero, their energies agreed within 0.13 meV per atom in nine of ten, but about one magnetic run in fifty ended in another state."}, "notes": ["A learned potential took the relaxation's first steps, and DFT finished it. No distortion of lower symmetry was looked for, except any that an order of spins or orbitals brings, so the crystal may be unstable against one.", "The values with spin–orbit coupling rest on a further run, with no atom moved. All the others leave it out.", "The hull is built from a list of measured and predicted phases of these elements, in the same method. Most of those were relaxed by a learned potential and then loosely by DFT, which in a few left the potential's cell as it was.", "In our tests the cohesive energies of 22 transition metals missed by 0.4 eV per atom on average, and a compound carries its elements' errors in proportion.", "The states at the Fermi level are averaged over about 0.1 eV.", "A label such as Hf1 counts that element's sites, in the structure's order.", "The formation energy is relative to hcp Sc (ferromagnetic in r²SCAN, unlike the real metal; the moments lower that metal by about 40 meV per Sc atom), hcp Hf and N₂ molecules.", "Our list of phases has no other structure of this formula, so none was compared."], "values": {"formation_energy_eV_per_atom": -1.886, "energy_above_hull_meV_per_atom": 11, "cohesive_energy_eV_per_atom": 7.03, "band_gap_eV": 0.0, "states_at_fermi_level_per_eV_per_atom": 0.34, "unenhanced_sommerfeld_coefficient_mJ_per_K2_per_mol_of_atoms": 0.8, "density_g_per_cm3": 9.84, "volume_Å3_per_atom": 12.77, "magnetic_order": "none", "formation_energy_with_spin_orbit_eV_per_atom": -1.886, "band_gap_with_spin_orbit_eV": 0.0, "states_at_fermi_level_with_spin_orbit_per_eV_per_atom": 0.33, "dimensions_of_bonding": 3, "is_polar": false, "nearest_neighbours_Å": {"Hf–N": 2.23, "Sc–N": 2.23}, "neighbours": {"Sc": "6 N (3 at 2.23 and 3 at 2.31 Å), 6 Hf (3 at 3.15 and 3 at 3.22 Å) and 6 Sc at 3.20 Å [ScN₆ octahedron]", "Hf1": "6 N at 2.23 Å, 6 Hf at 3.20 Å and 6 Sc at 3.22 Å [HfN₆ octahedron]", "Hf2": "3 N at 2.26 Å, 3 Sc at 3.15 Å and 9 Hf (3 at 3.17 and 6 at 3.20 Å)", "N1": "3 Sc at 2.23 Å and 3 Hf at 2.26 Å", "N2": "3 Hf at 2.23 Å and 3 Sc at 2.31 Å"}, "lowest_mixture_of_other_formulas": [{"formula": "Sc5Hf3N8", "space_group": "R-3m", "share_of_atoms": 0.711, "formation_energy_eV_per_atom": -2.153, "structure_is_from": "Alexandria"}, {"formula": "Hf3N", "space_group": "P6_322", "share_of_atoms": 0.178, "formation_energy_eV_per_atom": -1.051, "structure_is_from": "Alexandria"}, {"formula": "Hf3N2", "space_group": "R-3m", "share_of_atoms": 0.111, "formation_energy_eV_per_atom": -1.608, "structure_is_from": "the Materials Project"}], "energy_above_that_mixture_meV_per_atom": 11}, "structure": {"cell": {"a": 3.199, "c": 12.966}, "sites": [["Sc", "2d", "1/3", "2/3", 0.2038], ["Hf", "1a", 0, 0, 0], ["Hf", "2d", "1/3", "2/3", 0.5992], ["N", "2c", 0, 0, 0.3006], ["N", "2d", "1/3", "2/3", 0.9038]], "relaxed_in": "r²SCAN", "before_relaxation": {"source": "a calculated one from the Alexandria database", "space_group": "P-3m1", "cell": {"a": 3.213, "c": 12.998}, "sites": [["Sc", "2d", "1/3", "2/3", 0.203], ["Hf", "1a", 0, 0, 0], ["Hf", "2d", "1/3", "2/3", 0.6005], ["N", "2c", 0, 0, 0.3021], ["N", "2d", "1/3", "2/3", 0.9038]]}}, "notes_on_the_results": {"notes": ["Through its 6 N, Sc shares edges with 6 Sc and 6 Hf, and corners with 6 Hf. Through its 6 N, Hf1 shares edges with 6 Sc and 6 Hf, and corners with 6 Sc. Through its 3 N, Hf2 shares edges with 3 Sc, and corners with 3 Sc and 6 Hf (Hf–N–Hf 90°).", "The relaxed crystal is itself among the listed phases, one from Alexandria.", "No lower state came from starting with parallel or opposed spins."]}, "run_times": {"relaxation_and_ground_state": ["The learned potential PET-MAD, first guess at the structure, which DFT may not use (9 atoms): 13 s on 4 vCPUs (Intel Xeon).", "r²SCAN single point, 9 runs: from 3 s (9 atoms, 288 k-points, light settings) to 91 s (18 atoms, 144 k-points, spin-polarised, light settings) on 4 vCPUs, summing to 4.2 min.", "r²SCAN single point (9 atoms, 900 k-points): 5 s on 16 vCPUs (AMD EPYC).", "r²SCAN relaxation, 2 runs (9 atoms): 22 s (900 k-points, 4 steps) and 59 s (432 k-points, 6 steps) on 4 vCPUs.", "r²SCAN single point with band energies (9 atoms, 432 k-points, bands at 192 k-points): 33 s on 4 vCPUs (Intel Xeon Platinum 8488C).", "r²SCAN single point with density of states (9 atoms, 225 k-points, 1,800-point k-mesh for the density of states): 40 s on 4 vCPUs (AMD EPYC 7R43).", "r²SCAN+SOC single point with density of states (9 atoms, 225 k-points, 1,800-point k-mesh for the density of states): 74 s on 16 vCPUs (Intel Xeon).", "Together these used 49 vCPU-minutes."]}}